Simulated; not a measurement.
{"material": "amorphous Ge₉Se₈₁S₁₀", "family": "selector and phase-change alloys", "design": {"base": "Se", "second": "Ge", "second_percent": 9, "third": "S", "third_percent": 10, "fourth": null, "fourth_percent": 0}, "nominal_atomic_percent": {"Ge": 9.0, "S": 10.0, "Se": 81.0}, "method": "One cell of this glass, which learned potentials quenched from the melt and DFT then relaxed. One cell's values scatter about the glass's. The melts were cooled under a load, which was chosen to bring six trial glasses near their measured densities. So fast a quench leaves more disorder than a real glass has, and the composition may really crystallise or unmix. VASP then calculated the cells in r²SCAN+rVV10 at one k-point, without spin. A cell counts as relaxed if no force is over 0.15 eV/Å. A learned potential proposes how the ions follow a strain or a field, and directions in which it slides are pinned. That can leave one cell's modulus a fifth too high. The moduli are Voigt's averages, an upper bound. Neighbours are counted within 0.4 Å of the sum of their covalent radii but not across four-membered rings, and their means are over the atoms. The mean bond length averages each kind of bond's median. The formation energy is from the elements' crystals and molecules, whose runs had their own cutoff and k-meshes, with no correction. The electrons' responses are plain r²SCAN's. The spectrum is of independent electrons on a finer mesh, with the empty bands raised by HSE06's shift. Tauc's line is fitted where α is 100,000 to 400,000 per cm. The index is at 1550 nm, from that spectrum alone. The index leaves out the defects' absorption, below the Tauc gap or under 0.25 eV in r²SCAN. A nearly gapless cell's index can be a fifth from the others'.", "check_against_measurements": {"summary": "Against measurements on chalcogenide films and glasses, this method's mean error, and its root-mean-square error in a change, were: density 3% low and 4% (32 cases, and 1 with no value); Young's modulus 14% low and 20% (32 cases); index 7% high and 11% (18 cases); dielectric constant κ 4% high and 24% (8 cases, and 2 with no value); Tauc gap 22% low and 29% (27 cases). Over amorphous materials of all sorts, they were 1% high and 2% for 50 bond lengths, and 1% high and 13% for 53 coordination numbers. Between like materials the Tauc gap did no better than predicting no change. There were too few cases to judge dielectric constant κ. No formation energy or thermal conductivity was compared.", "properties": {"density": {"bar": "met", "least_change_taken_as_resolved": "10%"}, "Young's modulus": {"bar": "missed, with an error in a change of 20%, against a bar of 13% and 44% for predicting no change", "least_change_taken_as_resolved": "22%"}, "refractive index": {"bar": "missed, with an error in a change of 11%, against a bar of 3.5% and 22% for predicting no change", "least_change_taken_as_resolved": "13%"}, "mean bond length": {"bar": "missed, with an error in a change of 2.7% among films, against a bar of 2% and 22% for predicting no change", "least_change_taken_as_resolved": "4%"}, "mean coordination number": {"bar": "missed, with an error in a change of 13% (15% among films), against a bar of 10% and 69% for predicting no change", "least_change_taken_as_resolved": "17%"}}, "failed": {"Tauc gap, between like materials": "an error in a change of 29%, against a bar of 9% and 24% for predicting no change"}}, "atoms_in_the_cell": {"Ge": 9, "S": 10, "Se": 81}, "density_g_per_cm3": 3.962, "youngs_modulus_gpa": 11.304, "mean_coordination": 2.18, "mean_bond_length_angstrom": 2.341, "formation_energy_ev_per_atom": 0.02, "bulk_modulus_gpa": 10.34, "shear_modulus_gpa": 4.289, "failures": [], "structure_from_the_learned_potential": {"cubic_cell_side_angstrom": 14.513, "positions_angstrom": {"Ge": [[14.232, 3.624, 5.068], [5.368, 13.509, 0.018], [1.695, 5.29, 6.668], [7.861, 0.487, 14.135], [11.528, 11.478, 0.755], [10.423, 2.139, 13.973], [4.441, 6.696, 8.179], [8.347, 8.921, 10.042], [0.794, 8.675, 10.803]], "S": [[11.176, 13.738, 3.876], [2.348, 11.942, 7.138], [9.112, 7.583, 1.844], [13.392, 4.768, 10.507], [13.249, 11.686, 2.221], [6.759, 4.461, 12.543], [7.469, 12.814, 14.21], [5.746, 1.198, 14.32], [10.868, 4.877, 1.083], [10.991, 13.172, 13.982]], "Se": [[2.036, 3.305, 5.396], [13.996, 1.726, 12.861], [6.56, 9.577, 11.5], [4.864, 4.299, 11.283], [7.346, 6.548, 12.772], [8.996, 11.665, 5.743], [2.133, 14.364, 13.463], [10.421, 11.902, 12.142], [5.781, 14.109, 3.451], [7.94, 2.091, 8.301], [4.126, 1.292, 3.77], [14.103, 8.979, 0.263], [9.279, 13.893, 5.198], [0.923, 5.184, 1.884], [13.486, 14.204, 8.371], [4.702, 6.562, 5.801], [0.893, 13.263, 0.619], [6.228, 3.599, 3.566], [12.87, 11.996, 11.268], [4.226, 12.452, 6.239], [12.785, 6.439, 11.863], [13.54, 9.514, 2.475], [3.713, 7.191, 12.694], [0.642, 12.216, 10.104], [12.231, 10.358, 7.442], [4.572, 12.672, 2.09], [9.115, 1.52, 1.352], [10.542, 5.987, 4.749], [2.466, 7.203, 5.506], [9.697, 10.958, 2.213], [6.446, 4.284, 1.319], [9.814, 10.628, 9.554], [11.887, 13.734, 9.95], [8.568, 9.426, 0.84], [1.426, 10.76, 11.742], [5.319, 2.222, 10.199], [1.389, 6.997, 12.418], [12.963, 1.698, 5.656], [7.102, 10.811, 4.514], [11.189, 6.998, 1.137], [11.616, 1.311, 3.666], [14.05, 9.969, 5.808], [6.991, 13.14, 10.608], [5.506, 10.346, 6.103], [1.936, 3.619, 0.463], [2.762, 9.641, 0.918], [1.451, 8.596, 8.539], [12.935, 8.352, 10.507], [9.236, 7.157, 11.434], [9.148, 1.135, 12.243], [4.092, 9.363, 13.544], [8.029, 12.949, 8.552], [2.336, 1.281, 8.353], [8.624, 5.115, 5.915], [4.02, 8.878, 2.763], [13.855, 5.324, 6.704], [0.695, 11.928, 5.538], [6.15, 6.574, 1.455], [2.786, 5.101, 8.758], [10.392, 8.254, 5.024], [8.317, 3.24, 4.575], [3.745, 8.91, 8.814], [13.551, 4.209, 2.863], [6.936, 0.244, 7.337], [5.522, 11.326, 10.373], [0.163, 1.76, 8.92], [3.943, 6.592, 2.378], [0.722, 0.301, 2.378], [11.554, 8.202, 7.147], [10.306, 4.436, 13.464], [11.734, 3.387, 10.295], [12.607, 1.578, 0.209], [6.521, 6.106, 9.102], [7.628, 7.894, 8.001], [10.183, 2.061, 7.417], [3.837, 12.822, 12.891], [10.542, 4.154, 8.321], [2.218, 14.482, 4.154], [3.487, 0.794, 10.39], [0.638, 3.78, 13.026], [12.118, 9.785, 13.686]]}}, "structure_relaxed_by_dft": {"cubic_cell_side_angstrom": 14.564, "positions_angstrom": {"Ge": [[14.338, 3.547, 5.204], [5.25, 13.495, 14.261], [1.775, 5.333, 6.669], [7.836, 0.381, 14.125], [11.562, 11.379, 0.713], [10.438, 2.02, 14.128], [4.488, 6.937, 8.115], [8.557, 8.87, 10.231], [0.782, 8.49, 10.874]], "S": [[11.283, 13.726, 3.98], [2.179, 12.206, 6.827], [9.228, 7.572, 2.07], [13.624, 4.574, 10.574], [13.397, 11.436, 2.075], [6.97, 4.616, 12.692], [7.379, 12.754, 14.145], [5.714, 1.124, 14.107], [10.545, 4.712, 1.333], [11.143, 13.134, 14.076]], "Se": [[2.105, 3.275, 5.517], [14.023, 1.782, 13.02], [6.817, 9.556, 11.723], [4.947, 4.621, 11.667], [7.695, 6.641, 13.024], [8.861, 11.652, 5.653], [2.012, 14.448, 13.246], [10.169, 11.74, 11.771], [5.516, 14.213, 3.118], [8.129, 2.285, 8.557], [3.903, 1.392, 3.285], [13.935, 8.699, 0.068], [9.371, 13.88, 5.282], [0.966, 5.107, 2.055], [13.694, 14.545, 9.004], [4.765, 6.769, 5.74], [0.844, 13.17, 0.331], [6.283, 3.626, 3.632], [12.566, 12.132, 11.957], [4.205, 12.701, 6.332], [13.115, 6.169, 12.024], [13.571, 9.246, 2.324], [3.898, 7.61, 12.431], [13.836, 11.208, 10.064], [12.37, 10.905, 6.555], [4.342, 12.746, 1.764], [9.038, 1.307, 1.379], [10.562, 6.127, 5.03], [2.482, 7.225, 5.412], [9.694, 11.012, 2.162], [6.607, 4.295, 1.405], [10.104, 10.589, 9.645], [12.202, 14.356, 10.718], [8.645, 9.329, 0.917], [1.06, 10.759, 11.585], [5.361, 2.966, 10.06], [1.659, 6.855, 12.38], [13.024, 1.657, 5.858], [6.929, 11.08, 4.337], [11.236, 6.751, 1.41], [11.755, 1.237, 3.817], [14.371, 9.943, 5.571], [7.264, 13.084, 10.791], [5.361, 10.583, 5.96], [1.989, 3.518, 0.674], [2.45, 9.527, 0.839], [1.368, 8.559, 8.578], [12.995, 8.113, 10.69], [9.523, 7.103, 11.504], [9.227, 1.057, 12.312], [3.635, 9.779, 13.394], [8.061, 13.201, 8.617], [2.803, 0.641, 9.039], [8.563, 5.308, 6.073], [3.945, 8.927, 2.547], [13.979, 5.337, 6.769], [0.973, 11.804, 4.91], [6.275, 6.601, 1.457], [2.937, 5.252, 8.73], [10.29, 8.401, 4.856], [8.322, 3.383, 4.767], [3.635, 9.131, 8.66], [13.63, 4.102, 2.994], [6.954, 0.5, 7.659], [5.753, 11.274, 10.561], [0.714, 1.707, 9.373], [4.027, 6.613, 2.284], [0.473, 0.166, 2.026], [11.31, 8.925, 7.013], [10.195, 4.317, 13.719], [11.854, 3.322, 10.415], [12.655, 1.565, 0.322], [6.571, 6.353, 9.104], [7.807, 8.106, 8.094], [10.258, 2.192, 7.402], [3.684, 12.903, 12.569], [10.741, 4.188, 8.465], [1.997, 0.148, 3.84], [4.216, 1.047, 10.851], [0.741, 3.759, 13.264], [11.895, 9.543, 13.747]]}}, "run_times": ["melt and quench on a learned NEP in LAMMPS, and an anneal on PET-MAD-S 1.6, 6 runs (100 atoms): 1,220 to 1,337 s each on 4 vCPUs (AMD EPYC).", "r²SCAN+rVV10 relaxation in VASP, 6 runs (100 atoms): 725 to 4,110 s each on 16 vCPUs (AMD EPYC, Intel Xeon).", "r²SCAN response to a field in VASP, 4 runs (100 atoms): 2,512 to 3,212 s each on 16 vCPUs (AMD EPYC).", "r²SCAN+rVV10 force constants in VASP, 4 runs (100 atoms): 513 to 1,329 s each on 16 vCPUs (AMD EPYC, Intel Xeon).", "r²SCAN+rVV10 elastic constants in VASP, 6 runs (100 atoms): 918 to 1,626 s each on 16 vCPUs (AMD EPYC, Intel Xeon).", "HSE06 levels in VASP, 4 runs (100 atoms): 176 to 260 s each on 16 vCPUs (AMD EPYC, Intel Xeon).", "r²SCAN optical spectrum in VASP, 4 runs (100 atoms): 633 to 1,398 s each on 16 vCPUs (AMD EPYC, Intel Xeon)."]}